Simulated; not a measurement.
{"step": "SiHF2* → SiF2* + H*", "face": "W(110)", "about": "Part of a network of reactions for the thermal atomic layer deposition of W on itself. The slab was cut from the crystal at rev-vdW-DF2's lattice (a = 3.172 Å), and is 6.7 Å thick, with its lowest 50% of atoms held. In rev-vdW-DF2's tests of this slab with Cl, CO and an adatom, a finer k-mesh than the energies' moved an energy of adsorption by up to 0.04 eV (2.1%), a wider cell (where the site was the same) by 0.010 eV (0.5%), and more held layers by 0.02 eV (0.8%), where the percentages are of those energies' mean size.", "method": "Plane-wave PAW DFT in our DFT code. rev-vdW-DF2 made the structures and vibrations, from starts that learned potentials proposed, and r²SCAN+rVV10, optB88-vdW and RPBE are single points on those structures. optB88-vdW is close kin to rev-vdW-DF2, so their agreement shows little, and RPBE has no dispersion, so it binds large fragments too weakly. A star marks what is adsorbed. Each fragment is alone in its cell on a clean face, where a film that grows is crowded and rough. Energies are electronic, with no zero-point energy unless they say so. The slab is W64, with its lowest 32 atoms held, in a cell of 1.14 nm² by 22.5 Å, with a dipole correction. Its k-mesh is 3×3 for structures and 3×3 for energies, which are extrapolated from a Gaussian smearing of 0.2 eV. Each energy had a search for lower electronic states. rev-vdW-DF2's also tested for a magnet, and the other methods have spin only where it found one. Wavenumbers are with the slab held still, so by the reduced mass the stretch of a bond to one of its atoms is too low, by up to about half where that atom is much the lighter. Reactants and products are each at their lowest found, and apart, from runs that aren't among those timed here. Atoms count as bonded within 1.22 times the sum of their covalent radii plus 0.1 Å, and hollows of different stacking aren't told apart.", "search": "The learned potential PET-MAD began 18 scans and 40 guesses with the bonds half made, and refined the lowest, which it also tried at 24 other places. Another learned potential climbed from 32 copies of the lowest tops. DFT tried 3 of the lowest paths, and a lower one may exist. Moves between sites and conformers are taken to be faster than the step. One calculator jumped between all these structures, which is the likely cause of any warning on its trajectory's energy.", "known_errors": ["Against 15 barriers of small molecules on Ru, Rh, Ir and NiAl, derived from measurements (three are those of functionals that match molecular beams, one of them RPBE), the mean absolute error was 0.41 eV (46% of the mean size) in rev-vdW-DF2, 0.50 (55%) in r²SCAN+rVV10, 0.35 (39%) in optB88-vdW and 0.16 (18%) in RPBE. On average rev-vdW-DF2 put the 7 from the gas 0.56 eV (77%) too low, the 5 splittings on the surface 0.29 eV (31%) too low and the 3 recombinations 0.28 eV (22%) too high. In rev-vdW-DF2, 29 differences between them of over 0.2 eV (0.87 on average) were 58% off, and 86% had the right sign. So rev-vdW-DF2 missed our pass mark (0.2 eV and 25%, with differences under 50% off and 85% right in sign). RPBE met it. Trends between faces are barely tested. No measured case had a halogen, a precursor or a large ligand, or was on Mo or a silicide.", "A random 162 steps were searched again on PET-MAD alone, about three times as hard and from another seed. In rev-vdW-DF2 its top was over 0.1 eV lower (about 14% of a typical barrier) in 24, and that much higher in 11. Only 10 of the lower ones were converged saddles that lead to the products, and those were at most 0.5 eV lower.", "As a test of the program alone, VASP made r²SCAN+rVV10 single points on the same structures for 1099 steps of smaller fragments without spin. Its barriers differed from our DFT code's by a mean 0.004 eV (0.6% of their mean size), and by at most 0.03."], "outcome": "The top is a saddle that was converged on DFT's forces, with a negative curvature along its mode. DFT relaxations from its two sides gave the structures before and after it. Those could stop at 0.05 eV/Å, so either may be a shelf and no true minimum.", "top_above_the_reactants_eV": {"rev-vdW-DF2": 0.09, "r²SCAN+rVV10": 0.08, "optB88-vdW": 0.11, "RPBE": 0.11, "range": "0.03 eV, of values near zero (0.03 eV without RPBE)"}, "reaction_energy_eV": {"rev-vdW-DF2": -0.14, "r²SCAN+rVV10": -0.16, "optB88-vdW": -0.11, "RPBE": -0.13, "range": "0.05 eV, 37% of their mean size (0.05 eV without RPBE)", "signs": "agree"}, "rates": {"about": "By transition-state theory, at kT/h over the highest in free energy of the top and the two sides, with no tunnelling, diffusion or count of equivalent paths. Where two fragments meet, a constant is per site, and is to be multiplied by both coverages. The adsorbate's atoms vibrate harmonically on a rigid slab, with imaginary modes and those under 50 cm⁻¹ raised to that, which understates the entropy of what is loosely bound.", "°C": [200, 300, 400], "forward": {"rev-vdW-DF2_zero_point_change_to_the_top_eV": -0.06, "rev-vdW-DF2_prefactor_over_the_top_at_300_°C_per_s": "7.8e+12", "log10_rate_constant_per_s": {"rev-vdW-DF2": [12.5, 12.6, 12.7], "r²SCAN+rVV10": [12.6, 12.7, 12.8], "optB88-vdW": [12.3, 12.4, 12.6], "RPBE": [12.3, 12.4, 12.6], "range": [0.3, 0.3, 0.2], "range_without_RPBE": [0.3, 0.3, 0.2]}}, "backward": {"rev-vdW-DF2_zero_point_change_to_the_top_eV": -0.02, "rev-vdW-DF2_prefactor_over_the_top_at_300_°C_per_s": "5.5e+12", "log10_rate_constant_per_s": {"rev-vdW-DF2": [10.5, 10.9, 11.2], "r²SCAN+rVV10": [10.3, 10.7, 11.1], "optB88-vdW": [10.5, 11.0, 11.3], "RPBE": [10.3, 10.8, 11.1], "range": [0.2, 0.3, 0.2], "range_without_RPBE": [0.2, 0.3, 0.2]}}}, "in_rev-vdW-DF2": {"apart": {"SiHF2*": "F to 1 W; Si to 4 W; H to 1 W", "SiF2*": "Si to 4 W; F to 1 W", "H*": "H to 3 W"}, "along_the_path": {"before": {"eV_against_the_top_on_the_structures_mesh": -0.09, "parting_Si2–H3_Å": 1.7, "bonded": "F to 1 W; Si to 4 W; H to 1 W"}, "top": {"eV_against_the_top_on_the_structures_mesh": 0.0, "parting_Si2–H3_Å": 2.03, "bonded": "F to 1 W; Si to 4 W; H to 1 W"}, "after": {"eV_against_the_top_on_the_structures_mesh": -0.25, "parting_Si2–H3_Å": 3.32, "bonded": "F to 1 W; Si to 4 W; H to 3 W"}}, "at_the_top": {"bonds_to_the_slab_Å": {"F1–W(s)": [2.38], "Si2–W(s)": [2.51, 2.52, 2.8, 3.11], "H3–W(s)": [1.8]}, "own_bonds_Å": {"F1–Si2": 1.72, "Si2–F4": 1.61}, "bader_charge_e": -0.65, "bader_charges_e": {"F1": -0.85, "Si2": 1.4, "H3": -0.35, "F4": -0.85}, "work_function_eV": {"clean": 5.02, "with_it": 5.36}, "d_band_centre_of_the_bonded_atoms_when_clean_eV": 0.0, "largest_move_of_a_slab_atom_Å": 0.09, "wavenumbers_cm-1": "557i 81 113 154 179 213 242 353 580 608 853 1698", "structure_Å": "F1 0.00 0.00 2.39; Si2 1.35 -0.95 1.92; H3 -0.18 -2.27 1.64; F4 1.85 -1.40 3.37; W(s) -0.33 0.27 0.05; W(s) 0.60 -2.44 0.03; W(s) 3.37 -2.39 0.04; W(s) 2.49 0.23 0.01"}}, "run_times": ["a search for a fragment's poses with the learned potential PET-MAD (68 atoms): 550 s on 16 vCPUs (Intel Xeon).", "a search for a step's saddles with the learned potential PET-MAD (68 atoms): 486 s on 16 vCPUs (Intel Xeon).", "rev-vdW-DF2 search for a saddle and its ends in our DFT code, with the learned potential PET-MAD choosing the steps (68 atoms): 1,898 s on 16 vCPUs (AMD EPYC).", "rev-vdW-DF2 relaxation of a slab in our DFT code (64 atoms): 78 s on 16 vCPUs (Intel Xeon).", "rev-vdW-DF2 single point on a slab in our DFT code, with a search for lower electronic states, 3 runs (64 to 68 atoms): 35 to 649 s each on 16 vCPUs (AMD EPYC, Intel Xeon).", "r²SCAN+rVV10 single point on a slab in our DFT code, with a search for lower electronic states, 2 runs (64 to 68 atoms): 143 to 196 s each on 16 vCPUs (AMD EPYC, Intel Xeon).", "optB88-vdW single point on a slab in our DFT code, with a search for lower electronic states, 2 runs (64 to 68 atoms): 75 to 200 s each on 16 vCPUs (AMD EPYC, Intel Xeon).", "RPBE single point on a slab in our DFT code, with a search for lower electronic states, 2 runs (64 to 68 atoms): 36 to 72 s each on 16 vCPUs (AMD EPYC, Intel Xeon).", "searches for saddles and their ends with a learned potential, and not DFT (68 atoms): 14 s on one shared H100.", "rev-vdW-DF2 force constants of an adsorbate by finite differences in our DFT code (68 atoms): 726 s on 16 vCPUs (AMD EPYC)."]}